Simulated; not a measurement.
{"formula": "Ti4WAu3", "space_group": "P4/mmm", "property": "optical response and colour of a metal", "method": {"name": "r²SCAN", "program": "dft", "known_error": "In our tests on 21 metals, its reflectance near 633 nm missed the measured one by 4 percentage points in the median, but by 19 to 28 in copper, TiN and AuAl₂, and in an earlier test by 38 in VN."}, "notes": ["The spectrum is that of independent particles, without local fields or spin–orbit coupling. The free electrons' damping isn't calculated, but taken as 0.1 eV. The transitions between bands are smeared by 0.1 eV, and their lifetimes, which would smooth peaks and dips, are left out.", "A reflectance is a flat surface's at normal incidence, and the colour is that of its mirror reflection in daylight. They and ε are means over polarisations. The film is free-standing and has that mean ε, and the sunlight is AM1.5G. The sphere is far smaller than the wavelength, and a value for a range is a mean over photon energy. The dip is the lowest clear local minimum from 390 to 750 nm, and its place is only rough.", "r²SCAN puts the filled d bands of Au too high, so any transitions from them begin too low, in a true metal by some tenths of an eV. These are the figures of the magnetic order that is given, and can change much with that order. The plasma energy and colour can be far off if the moments are false.", "The lowest plasmon is taken as the first energy at which ε₁ rises through zero with an ε₂ under 2, or under 5 if that zero is sharp. The strongest peak of energy loss can lie far higher. Over 8 eV ε₁ often grazes zero, so the plasmon can be many eV wide, and another zero could have counted. Its energy hasn't been tested against measurement.", "The remaining notes are on the crystal's structure and ground state.", "r²SCAN can give a metal moments that are too large, or that the real one lacks, and can choose the wrong order."], "caution": "The crystal's structure or ground state is in some doubt; see the notes after the results.", "structure": {"cell": {"a": 3.149, "c": 13.601}, "sites": [["Ti", "2g", 0, 0, 0.1115], ["Ti", "2g", 0, 0, 0.3697], ["W", "1c", 0.5, 0.5, 0], ["Au", "1d", 0.5, 0.5, 0.5], ["Au", "2h", 0.5, 0.5, 0.2369]], "relaxed_in": "r²SCAN", "starting_structure": "a calculated one from the Alexandria database"}, "values": {"unscreened_plasma_energy_of_free_electrons_eV": 4.09, "least_unscreened_plasma_energy_over_polarisations_eV": 2.89, "polarisation_of_plasmon_and_onset": "across c", "lowest_plasmon_eV": 12.8, "interband_onset_eV": null, "reflectance_percent": {"450 nm": 48, "550 nm": 55, "633 nm": 55, "650 nm": 54}, "permittivity_at_633_nm": {"ε1": 1.5, "ε2": 23}, "dip_in_reflectance": {"wavelength_nm": 720, "reflectance_percent": 52}, "interband_ε2": {"0.5 eV": 78, "0.75 eV": 46, "1 eV": 29, "1.25 eV": 24, "1.5 eV": 19, "2 eV": 23, "3 eV": 12, "5 eV": 10}, "colour_CIELAB": {"L*": 79, "a*": -1, "b*": 7, "C*": 7}, "sunlight_absorbed_by_an_opaque_piece_percent": 42, "daylight_through_a_10_nm_film_percent": 24, "width_of_hyperbolic_range_eV": 0.0, "absorption_of_a_small_sphere_in_water_um2_per_um3": {"400 to 700 nm": 16, "700 to 1350 nm": 6.2}, "mean_interband_ε2_from_800_to_2500_nm": 35}, "ground_state": {"method": "r²SCAN", "program": "dft", "energy_above_hull_meV_per_atom": 67, "magnetic_order": "ferromagnetic", "kind_of_order_is_decided_in_this_method": false}, "notes_on_the_results": {"notes": ["The free electrons' plasma energy is 4.09 eV (4.6 across c and 2.9 along c). The plasmon is given for light polarised across c, where the crystal conducts best. That polarisation's ε₁ first rises through zero at 1.76 eV, but with an ε₂ of 21 that is too damped to count as a plasmon. The lowest zero that is sharp, or has little loss, is the plasmon at 12.80 eV.", "For light polarised across c, the ε₂ of the transitions between bands is already over 1 at 0.3 eV, the lowest energy that is looked at, so no onset is given. A clear window, in which it stays under 1 just above the plasmon, is looked for only where the plasmon lies under 5 eV.", "At 633 nm, depending on the polarisation, it reflects 56% across c and 53% along c, a contrast of 3 points.", "The absorption of a small sphere of it in water has no strong, clear peak between 0.5 and 5 eV, but rises to 44 μm² per μm³ by 5 eV. The sphere's plasmon needs ε₁ near −3.5 and a small ε₂.", "From 2.36 eV to 3.07 eV, ε₁ is negative for one polarisation and positive for another, and that is the widest of several such stretches. But to count as hyperbolic it has to be larger in size than ε₂ in both, and no such range is 0.05 eV wide. Within that stretch it comes nearest at 2.65 eV, where ε is −3.2 + 13i across c and 3.1 + 13i along c.", "The remaining notes are on the crystal's structure and ground state.", "The magnetic order is undecided, since the lowest states are too close to rank with confidence."]}, "run_times": {"this_property": ["r²SCAN single point with independent-particle optics (8 atoms, 676 k-points, 338-point k-mesh for the optics, 129 bands, k·p interpolation between the k-points, spin-polarised): 5.0 min on 4 vCPUs (Intel Xeon)."]}}